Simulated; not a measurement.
{"material": "amorphous SiO₂/largely crystalline HfO₂ with an oxide layer of 75% Te and 25% La", "family": "dipole layers between amorphous silica and largely crystalline hafnia", "design": {"dopant": "Te", "codopant": "La", "share": 25}, "added_cations_1e14_per_cm2": {"La": 1.81, "Te": 5.44}, "method": "Learned potentials made this structure. NEP89 quenched the two films, and PET-MAD relaxed them, and then, with every mass set to 25 u, melted the middle of the stack at 5000 K, held it at 3200 K for 4.5 ps, cooled it to 1400 K in 9 ps and then to 100 K, and relaxed it. r²SCAN at 500 eV (PAW, Γ point, dipole correction) then relaxed it for up to 12 steps, towards 0.12 eV/Å. Atoms tagged 0 stayed where the potentials put them, and those tagged 2 moved as one body. The undoped stacks' and crystalline oxides' values were calculated beforehand in the DFT code, with the same PAW files. A threshold shift is the vacuum step of a blank, which is the same stack with a layer of HfO₂, less this stack's.", "check_against_measurements": "This method missed its check: for six elements, differences between mean shifts were 0.32 V off, where 0.25 was allowed and predicting no change gives 0.44. That supports a large change's direction, and not its size. The other quantities are unchecked. No measured shift was compared for Te.", "limits": "There is no silicon channel, gate metal or fixed charge, and the layer was put at the interface by hand. The potentials have no explicit long-range electrostatics. PET-MAD's energies favour large dipoles more than r²SCAN's do, so it probably exaggerates differences between layers. The slab's free faces can set its gap. The melt's height is fixed by an assumed volume for each oxide, which the added thickness mostly repeats.", "note": "This is one small glass. Its step scatters from glass to glass by 0.6 to 1.2 V, depending on the layer, so only the mean of many is a prediction. A state's shares are as the DFT code divides it among the atoms, and another division would give other shares.", "zero_of_the_shifts": "The blank only adds HfO₂ to HfO₂, which should shift nothing, yet its vacuum step lies 0.26 ± 0.05 V from that of the stack with no layer, for an unknown cause. So the zero of these shifts is unsure by about that much, and those from the blank were mostly more negative than the measured ones.", "threshold_shift_of_all_cells_V": {"mean": -0.716, "standard_error": 0.081, "cells": 128, "mean_from_the_stack_with_no_layer": -0.451}, "r2SCAN": {"vacuum_step_hafnia_less_silica_eV": -0.394, "slab_gap_eV": 3.422, "highest_filled_state_shares": {"O": 0.78, "Si": 0.01, "Hf": 0.02, "La": 0.01, "Te": 0.18}, "lowest_empty_state_shares": {"O": 0.44, "Si": 0.0, "Hf": 0.08, "La": 0.01, "Te": 0.45}, "threshold_shift_V": -1.296, "largest_force_left_eV_per_angstrom": 0.751, "dopants": {"La": {"effective_coordination_number": 5.41, "oxygen_bond_angstrom": 2.43, "share_of_its_oxygens_on_Si": 0.18, "share_of_its_oxygens_on_Hf": 0.55}, "Te": {"effective_coordination_number": 3.62, "oxygen_bond_angstrom": 1.952, "share_of_its_oxygens_on_Si": 0.26, "share_of_its_oxygens_on_Hf": 0.61}}, "Si_O_Si_bridges": 42, "oxygens_on_one_Si": 12, "O_O_bonds": 0}, "structure_from_the_learned_potentials": {"cell_angstrom": [10.5, 10.5, 30.0], "elements": "O O O O O O O O O Si O O Si Si O Si Si Si O O O O O O O Si O O O O O Si O O O O O O O O O O Si Si Si O Si O O O Si O O O Si Si O O Si Si Si O Si O Si Si O O Si O Si Si O Hf O O O O O O O Hf Hf O O O Hf Hf O Hf O O O Hf Hf O Hf O O O Hf O O O O O O Hf O O O O Hf O O Hf O Hf Hf O O O O Hf O Hf O O O O O Hf O Hf Hf O Hf Hf O Hf O Hf O O La Te O O O La Te O O O Te O O O O Te O O Te O O Te O", "tags": "10010001001010111010110111011000110111100011001000000010111011111011000022212112122111212112221111111212121121222111112212211211122222122122212211111111111111111111111", "positions_angstrom": [[2.204, 2.513, 10.479], [7.977, 2.748, 6.923], [0.426, 9.484, 7.505], [2.136, 7.236, 11.906], [2.584, 2.646, 5.795], [4.185, 0.449, 6.256], [9.515, 9.741, 5.318], [1.552, 5.725, 9.894], [2.039, 4.202, 7.822], [7.746, 1.691, 8.118], [5.348, 9.521, 14.195], [6.371, 1.012, 7.661], [2.577, 1.235, 9.54], [0.568, 9.525, 5.879], [8.594, 1.275, 15.421], [5.29, 5.002, 9.759], [1.395, 5.821, 11.523], [9.56, 9.828, 8.293], [5.666, 4.272, 12.935], [1.297, 8.131, 5.381], [8.47, 6.182, 10.165], [6.318, 1.835, 11.972], [8.597, 4.931, 5.681], [8.65, 8.109, 11.918], [7.532, 1.959, 9.714], [2.241, 2.886, 12.098], [0.085, 3.268, 6.293], [7.695, 5.848, 12.654], [5.606, 6.043, 10.992], [8.351, 9.051, 7.537], [9.152, 0.88, 8.123], [5.559, 10.349, 6.914], [3.789, 2.468, 12.607], [10.312, 5.869, 11.896], [2.138, 6.81, 7.557], [0.446, 9.288, 11.908], [1.703, 0.077, 10.232], [8.51, 0.267, 11.596], [2.104, 4.522, 12.153], [9.245, 4.48, 8.265], [2.243, 1.184, 7.948], [7.773, 6.522, 7.632], [8.828, 6.504, 11.708], [4.83, 8.017, 14.672], [9.147, 3.828, 6.757], [1.614, 5.299, 5.498], [5.202, 3.032, 12.0], [8.038, 7.598, 5.296], [1.598, 0.23, 5.546], [6.657, 4.666, 8.892], [1.607, 3.85, 6.303], [4.051, 5.562, 8.815], [10.165, 6.702, 6.661], [6.602, 9.758, 5.774], [7.152, 0.924, 10.912], [1.216, 6.734, 6.222], [3.822, 8.854, 10.442], [3.24, 8.045, 14.791], [4.852, 9.869, 9.664], [2.69, 1.112, 6.378], [6.055, 5.824, 12.569], [4.473, 2.467, 17.308], [9.414, 9.415, 11.363], [6.265, 10.139, 10.437], [0.393, 8.895, 19.795], [8.066, 5.465, 8.813], [4.901, 3.602, 10.5], [9.613, 9.25, 9.765], [8.619, 6.443, 6.26], [5.19, 9.317, 8.146], [2.451, 5.576, 8.57], [8.099, 9.102, 5.925], [5.625, 3.9, 22.887], [4.156, 7.401, 24.274], [2.86, 2.154, 24.649], [7.171, 9.866, 16.285], [5.302, 9.15, 24.7], [10.378, 7.201, 14.242], [8.91, 4.62, 15.846], [8.155, 3.902, 22.697], [0.946, 7.431, 19.393], [6.742, 5.65, 23.178], [1.491, 2.153, 23.174], [1.674, 5.333, 21.104], [7.524, 4.35, 18.522], [5.549, 7.684, 16.129], [1.492, 9.152, 23.172], [0.486, 5.488, 19.59], [0.053, 2.15, 24.701], [3.26, 0.304, 20.577], [9.211, 5.966, 20.296], [2.861, 9.155, 24.647], [2.859, 5.656, 24.648], [4.155, 0.4, 24.277], [8.156, 4.071, 20.494], [9.941, 0.954, 20.228], [3.137, 3.925, 20.628], [2.337, 0.552, 18.776], [2.032, 3.769, 18.877], [7.321, 2.188, 20.862], [2.358, 9.404, 17.457], [2.905, 7.402, 22.69], [3.752, 8.146, 18.407], [5.3, 5.65, 24.7], [6.976, 9.19, 21.145], [8.11, 5.653, 24.654], [0.707, 5.342, 17.58], [8.162, 0.276, 20.519], [0.375, 3.903, 22.888], [4.141, 9.121, 21.034], [0.376, 7.403, 22.887], [0.054, 9.152, 24.7], [9.406, 7.402, 24.28], [1.232, 7.851, 16.404], [4.221, 10.077, 16.8], [5.748, 9.056, 17.587], [4.188, 5.476, 20.097], [9.182, 0.024, 17.033], [4.154, 3.9, 24.278], [8.156, 0.402, 22.695], [1.479, 9.525, 20.858], [8.112, 2.154, 24.655], [8.157, 7.401, 22.696], [10.301, 6.351, 15.969], [2.021, 2.739, 16.274], [6.743, 2.152, 23.18], [4.388, 2.298, 20.231], [1.9, 2.108, 20.998], [6.882, 5.646, 21.084], [2.905, 0.402, 22.691], [5.627, 0.402, 22.888], [9.408, 0.4, 24.278], [0.377, 0.402, 22.884], [1.49, 5.654, 23.174], [4.462, 7.448, 20.093], [5.302, 2.151, 24.704], [6.743, 9.152, 23.177], [0.709, 1.954, 19.174], [5.629, 7.401, 22.887], [9.405, 3.901, 24.281], [8.111, 9.154, 24.653], [7.829, 7.435, 20.58], [2.903, 3.902, 22.693], [0.052, 5.652, 24.702], [10.404, 2.674, 15.071], [1.038, 8.796, 14.65], [4.151, 0.845, 9.645], [9.867, 9.431, 15.503], [5.97, 1.565, 14.846], [3.748, 1.226, 15.246], [5.57, 1.944, 18.709], [8.591, 6.769, 17.236], [0.286, 9.629, 18.306], [1.821, 10.416, 15.81], [2.317, 4.504, 16.823], [1.266, 2.212, 13.164], [5.117, 0.143, 19.158], [5.404, 6.867, 13.593], [10.229, 1.721, 17.406], [7.099, 0.133, 14.51], [9.996, 3.604, 19.804], [9.378, 8.819, 20.402], [1.826, 8.66, 10.512], [1.161, 4.937, 15.26], [7.79, 10.354, 18.579], [7.446, 5.306, 16.891], [6.273, 7.653, 19.16]]}, "structure_after_r2SCAN": {"cell_angstrom": [10.5, 10.5, 30.0], "elements": "O O O O O O O O O Si O O Si Si O Si Si Si O O O O O O O Si O O O O O Si O O O O O O O O O O Si Si Si O Si O O O Si O O O Si Si O O Si Si Si O Si O Si Si O O Si O Si Si O Hf O O O O O O O Hf Hf O O O Hf Hf O Hf O O O Hf Hf O Hf O O O Hf O O O O O O Hf O O O O Hf O O Hf O Hf Hf O O O O Hf O Hf O O O O O Hf O Hf Hf O Hf Hf O Hf O Hf O O La Te O O O La Te O O O Te O O O O Te O O Te O O Te O", "tags": "10010001001010111010110111011000110111100011001000000010111011111011000022212112122111212112221111111212121121222111112212211211122222122122212211111111111111111111111", "positions_angstrom": [[2.233, 2.548, 10.445], [7.977, 2.748, 6.923], [0.426, 9.484, 7.505], [2.249, 7.294, 11.835], [2.584, 2.646, 5.795], [4.185, 0.449, 6.256], [9.515, 9.741, 5.318], [1.579, 5.752, 9.898], [2.039, 4.202, 7.822], [7.746, 1.691, 8.118], [5.919, 9.395, 14.226], [6.371, 1.012, 7.661], [2.6, 1.251, 9.539], [0.568, 9.525, 5.879], [9.454, 0.638, 15.412], [5.288, 4.985, 9.739], [1.497, 5.866, 11.539], [9.56, 9.828, 8.293], [5.748, 4.193, 12.873], [1.297, 8.131, 5.381], [8.547, 6.208, 10.115], [6.307, 1.77, 11.959], [8.597, 4.931, 5.681], [8.697, 8.063, 11.933], [7.542, 1.936, 9.72], [2.292, 2.924, 12.066], [0.085, 3.268, 6.293], [7.844, 5.674, 12.546], [5.671, 6.001, 10.961], [8.351, 9.051, 7.537], [9.152, 0.88, 8.123], [5.559, 10.349, 6.914], [3.818, 2.441, 12.563], [10.412, 5.916, 11.876], [2.138, 6.81, 7.557], [0.485, 9.247, 11.876], [1.742, 0.091, 10.26], [8.518, 0.219, 11.598], [2.244, 4.567, 12.12], [9.245, 4.48, 8.265], [2.243, 1.184, 7.948], [7.773, 6.522, 7.632], [8.921, 6.471, 11.656], [5.254, 7.935, 14.58], [9.147, 3.828, 6.757], [1.614, 5.299, 5.498], [5.219, 2.982, 11.936], [8.038, 7.598, 5.296], [1.598, 0.23, 5.546], [6.657, 4.666, 8.892], [1.607, 3.85, 6.303], [4.051, 5.562, 8.815], [10.165, 6.702, 6.661], [6.602, 9.758, 5.774], [7.169, 0.883, 10.912], [1.216, 6.734, 6.222], [3.829, 8.881, 10.438], [3.67, 8.168, 14.344], [4.863, 9.879, 9.66], [2.69, 1.112, 6.378], [6.213, 5.706, 12.484], [5.198, 2.14, 17.342], [9.448, 9.38, 11.362], [6.289, 10.105, 10.413], [1.139, 8.542, 19.909], [8.066, 5.465, 8.813], [4.916, 3.569, 10.449], [9.61, 9.239, 9.758], [8.619, 6.443, 6.26], [5.19, 9.317, 8.146], [2.451, 5.576, 8.57], [8.099, 9.102, 5.925], [6.411, 3.569, 22.918], [4.942, 7.07, 24.306], [3.646, 1.823, 24.68], [7.74, 9.492, 16.396], [6.088, 8.819, 24.731], [11.334, 6.809, 14.233], [9.516, 4.514, 15.918], [8.941, 3.571, 22.728], [1.698, 7.091, 19.491], [7.528, 5.319, 23.209], [2.277, 1.823, 23.206], [2.439, 4.995, 21.141], [8.242, 3.973, 18.571], [5.836, 7.444, 16.034], [2.278, 8.821, 23.203], [1.215, 5.153, 19.65], [0.839, 1.819, 24.732], [3.99, -0.003, 20.614], [9.96, 5.622, 20.397], [3.647, 8.824, 24.678], [3.645, 5.326, 24.679], [4.941, 0.07, 24.308], [8.891, 3.749, 20.549], [10.753, 0.625, 20.336], [3.884, 3.605, 20.641], [3.028, 0.262, 18.838], [2.722, 3.517, 18.898], [8.068, 1.85, 20.899], [2.96, 9.119, 17.527], [3.692, 7.071, 22.721], [4.388, 7.889, 18.512], [6.086, 5.319, 24.731], [7.743, 8.858, 21.164], [8.896, 5.322, 24.685], [1.339, 5.147, 17.623], [8.965, -0.04, 20.597], [1.161, 3.572, 22.919], [4.933, 8.856, 21.092], [1.162, 7.072, 22.918], [0.84, 8.821, 24.731], [10.192, 7.071, 24.311], [2.208, 7.513, 16.379], [4.76, 9.758, 16.772], [6.245, 8.658, 17.602], [4.951, 5.149, 20.142], [9.92, -0.433, 17.147], [4.94, 3.569, 24.309], [8.942, 0.071, 22.726], [2.255, 9.181, 20.92], [8.898, 1.823, 24.686], [8.943, 7.07, 22.727], [10.938, 6.344, 16.113], [2.686, 2.512, 16.268], [7.529, 1.822, 23.211], [5.153, 1.956, 20.203], [2.677, 1.796, 21.034], [7.624, 5.334, 21.108], [3.691, 0.072, 22.722], [6.413, 0.072, 22.919], [10.194, 0.07, 24.31], [1.163, 0.071, 22.915], [2.277, 5.323, 23.205], [5.121, 7.146, 20.186], [6.088, 1.82, 24.736], [7.529, 8.821, 23.208], [1.425, 1.665, 19.224], [6.415, 7.07, 22.918], [10.191, 3.57, 24.312], [8.897, 8.824, 24.684], [8.558, 7.106, 20.582], [3.689, 3.572, 22.724], [0.839, 5.322, 24.733], [10.935, 2.492, 15.254], [1.672, 8.531, 14.658], [4.178, 0.861, 9.623], [10.413, 8.429, 15.97], [6.775, 1.272, 14.975], [4.434, 0.982, 15.378], [6.328, 1.593, 18.7], [9.206, 6.509, 17.532], [1.0, 9.254, 18.416], [2.283, 10.156, 15.912], [2.926, 4.307, 16.79], [1.261, 2.29, 13.089], [5.86, -0.208, 19.048], [5.7, 6.785, 13.512], [10.9, 1.339, 17.5], [7.772, -0.235, 14.627], [10.716, 3.279, 19.847], [10.134, 8.483, 20.507], [1.849, 8.674, 10.462], [1.747, 4.704, 15.334], [8.636, 10.106, 18.66], [8.1, 5.074, 17.057], [6.895, 7.341, 19.184]]}, "run_times": ["melt and quench of 2 cells with the learned potential PET-MAD, 64 runs (167 atoms): 2,096 to 5,328 s each on 4 vCPUs (AMD EPYC, Intel Xeon).", "r²SCAN relaxation, 128 runs (167 atoms): 142 to 1,165 s each on 16 vCPUs (AMD EPYC, Intel Xeon).", "HSE06 single point, 4 runs (167 atoms): 651 to 1,505 s each on 16 vCPUs (AMD EPYC, Intel Xeon)."]}